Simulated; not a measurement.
{"formula": "Ti2TaNi9", "space_group": "P4/mmm", "property": "optical response and colour of a metal", "method": {"name": "r²SCAN", "program": "dft", "known_error": "In our tests on 21 metals, its reflectance near 633 nm missed the measured one by 4 percentage points in the median, but by 19 to 28 in copper, TiN and AuAl₂, and in an earlier test by 38 in VN."}, "notes": ["The spectrum is that of independent particles, without local fields or spin–orbit coupling. The free electrons' damping isn't calculated, but taken as 0.1 eV. The transitions between bands are smeared by 0.1 eV, and their lifetimes, which would smooth peaks and dips, are left out.", "A reflectance is a flat surface's at normal incidence, and the colour is that of its mirror reflection in daylight. They and ε are means over polarisations. The film is free-standing and has that mean ε, and the sunlight is AM1.5G. The sphere is far smaller than the wavelength, and a value for a range is a mean over photon energy. The dip is the lowest clear local minimum from 390 to 750 nm, and its place is only rough.", "The lowest plasmon is taken as the first energy at which ε₁ rises through zero with an ε₂ under 2, or under 5 if that zero is sharp. The strongest peak of energy loss can lie far higher. Over 8 eV ε₁ often grazes zero, so the plasmon can be many eV wide, and another zero could have counted. Its energy hasn't been tested against measurement."], "values": {"unscreened_plasma_energy_of_free_electrons_eV": 2.9, "least_unscreened_plasma_energy_over_polarisations_eV": 2.76, "polarisation_of_plasmon_and_onset": "none, as they are those of the mean ε", "lowest_plasmon_eV": 15.42, "interband_onset_eV": null, "reflectance_percent": {"450 nm": 68, "550 nm": 61, "633 nm": 68, "650 nm": 67}, "permittivity_at_633_nm": {"ε1": 8.8, "ε2": 60}, "dip_in_reflectance": {"wavelength_nm": 530, "reflectance_percent": 61}, "interband_ε2": {"0.5 eV": 3.9, "0.75 eV": 9.1, "1 eV": 13, "1.25 eV": 35, "1.5 eV": 43, "2 eV": 56, "3 eV": 24, "5 eV": 7.4}, "colour_CIELAB": {"L*": 84, "a*": 5, "b*": -3, "C*": 6}, "sunlight_absorbed_by_an_opaque_piece_percent": 39, "daylight_through_a_10_nm_film_percent": 9, "width_of_hyperbolic_range_eV": 0.0, "absorption_of_a_small_sphere_in_water_um2_per_um3": {"400 to 700 nm": 6.9, "700 to 1350 nm": 1.7}, "mean_interband_ε2_from_800_to_2500_nm": 21}, "structure": {"cell": {"a": 3.599, "c": 10.794}, "sites": [["Ti", "2g", 0, 0, 0.3373], ["Ta", "1a", 0, 0, 0], ["Ni", "1c", 0.5, 0.5, 0], ["Ni", "2e", 0, 0.5, 0.5], ["Ni", "2h", 0.5, 0.5, 0.3341], ["Ni", "4i", 0, 0.5, 0.1692]], "relaxed_in": "r²SCAN", "starting_structure": "a calculated one from the Alexandria database"}, "ground_state": {"method": "r²SCAN", "program": "dft", "energy_above_hull_meV_per_atom": 69, "magnetic_order": "none"}, "notes_on_the_results": {"notes": ["The free electrons' plasma energy is 2.90 eV (3.0 across c and 2.8 along c). The mean ε₁ first rises through zero at 0.48 eV, but with an ε₂ of 11 that is too damped to count as a plasmon. The lowest zero that is sharp, or has little loss, is the plasmon at 15.42 eV.", "Up to 8 eV, the mean ε₂ of the transitions between bands has local peaks of 61 at 1.9 eV and 4.1 at 7.5 eV. It is already over 1 at 0.3 eV, the lowest energy that is looked at, so no onset is given. A clear window, in which it stays under 1 just above the plasmon, is looked for only where the plasmon lies under 5 eV.", "The absorption of a small sphere of it in water has no strong, clear peak between 0.5 and 5 eV, but rises to 68 μm² per μm³ by 5 eV. The sphere's plasmon needs ε₁ near −3.5 and a small ε₂.", "From 2.13 eV to 2.20 eV, ε₁ is negative for one polarisation and positive for another. But to count as hyperbolic it has to be larger in size than ε₂ in both, and no such range is 0.05 eV wide. Within that stretch it comes nearest at 2.17 eV, where ε is −1.6 + 38i across c and 2.0 + 37i along c."]}, "run_times": {"this_property": ["r²SCAN single point with independent-particle optics (12 atoms, 432 k-points, 209 bands, k·p interpolation between the k-points): 7.5 min on 4 vCPUs (Intel Xeon)."]}}